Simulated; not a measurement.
{"formula": "YPt4Zn", "space_group": "F-43m", "property": "Bader charges", "method": {"name": "r²SCAN, with Bader's analysis of the density", "program": "our DFT code", "known_error": "In our tests on over 100 crystals, our DFT code's and VASP's mean charges of an element differed by 0.01 e in the median, and by about 0.3 e at most, in perchlorates, where our DFT code's match a calculation with all the electrons."}, "notes": ["A Bader charge is not an oxidation state: in a salt it's usually smaller, and in an alloy it also counts how the atoms share the space.", "Our own script averages the atoms' charges, and gives any maximum of the density on a bond between two like atoms of a non-metal or metalloid to those atoms.", "Electrons between the atoms, as in an electride, count as an atom's unless the density has a maximum there.", "The values leave out spin–orbit coupling."], "values": {"mean_charges_e": {"Y": 1.87, "Pt": -0.58, "Zn": 0.46}, "mean_basin_volumes_Å3": {"Y": 14.1, "Pt": 19.2, "Zn": 14.8}}, "structure": {"cell": {"a": 7.502}, "sites": [["Y", "4a", 0, 0, 0], ["Pt", "16e", 0.6243, 0.6243, 0.6243], ["Zn", "4c", 0.25, 0.25, 0.25]], "relaxed_in": "r²SCAN", "starting_structure": "a calculated one from the Alexandria database"}, "ground_state": {"method": "r²SCAN", "program": "our DFT code", "energy_above_hull_meV_per_atom": 101, "magnetic_order": "none"}, "run_times": {"this_property": ["Our DFT code, r²SCAN single point with Bader charges (6 atoms, 1,024 k-points): 15 s on 4 vCPUs (Intel Xeon)."]}}